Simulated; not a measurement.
{"film": "silicon-rich hydrogenated amorphous silicon nitride (SiN:H) with 13% H", "guest": "Mn", "method": "Plane-wave PAW DFT in our DFT code, at Γ, in fixed periodic cells with one added atom of the guest. Many starts were proposed by a learned potential, and r²SCAN found every structure here, with a cutoff of 330 eV, coarse grids and a held total spin. Energies are single points at those structures, with a free spin and the program's search for lower electronic states, in r²SCAN, r²SCAN+rVV10 and PBEsol at 570 eV, and in HSE06 and DD-PBE0 at 510 eV. (The cutoffs are smooth, and the program's warnings quote their upper ends, 10% higher.) Another method may prefer another site, spin or path than r²SCAN's. DD-PBE0 is PBE0 with 1/ε∞ of exact exchange, here 0.25. A full shell with a wide gap was tested for a magnetic state only in r²SCAN. There is no spin–orbit coupling, and no thermal or zero-point term. A cell's highest filled and lowest empty Kohn–Sham levels are given where they lie at the guest, shifted for its images, which can put them outside the gap.", "cells": "The film is modelled by 5 periodic cells, with no surface, which were chosen from 12 for a low energy and a wide gap. Each was built from chosen groups, with no dangling bond, by Wooten, Winer and Weaire's bond switching on our own rough springs, at a chosen 2.6 g/cm³, so its chemistry is assumed, and a deposited film has more defects. The learned potential PET-MAD-S 1.6 then relaxed each, with or without a brief anneal, and kept whichever of 50 or more local disturbances lowered it, and r²SCAN+rVV10 relaxed it to zero stress. This record uses 2 of them.", "check_against_measurements": "We found no measured energy of solution or charge level to check these against. Ten ions' bonds in silica, two silicate glasses and As₂Se₃ were a mean of 3.7% from those in X-ray absorption, and mostly too long, which missed our mark of 3%. The measured ions have compensating charges nearby, which these lack, and six are in a glass of another composition.", "known_errors": "Cells scatter by a median 0.14 eV, and in 10 trials another seed's first search moved the stablest energy by a mean of 0.15 eV (each about 6% of a typical one), and at worst by 0.65 eV. In cells four times as large, 9 energies at charge +1 moved by a mean of 0.02 eV (about 1%), 16 at +2 by 0.10 eV (2%), and 10 at higher charges by 0.25 eV (5%), and at worst by 0.53 eV. About a tenth of charged sites have a potential that is centred away from the guest, and can be further off. VASP's r²SCAN, at the same structures, differed from 21 energies of solution by a mean of 0.04 eV (1.5%). A search twice as hard found a site over 0.1 eV lower for 16 of 81 charges, and ended that much higher for 3. Real films have rarer and deeper sites, and other defects, than a few small cells do, and their density may differ.", "film_alone": {"atoms_in_a_cell": {"Si": 52, "N": 56, "H": 16}, "density_g_per_cm3": 2.63, "r²SCAN_permittivity_at_Γ_as_a_median_of_three_cells": {"static": 7.06, "optical": 4.07}, "gap_at_Γ_eV": {"r²SCAN": 2.62, "r²SCAN+rVV10": 2.59, "PBEsol": 2.21, "HSE06": 3.29, "DD-PBE0": 4.03}, "flaws_summed_over_these_cells": {"Si with 3 bonds": 2}}, "definitions": "An energy of solution is that of moving one atom from its own crystal (Mn started in its antiferromagnetic tetragonal (γ) form, which in r²SCAN and r²SCAN+rVV10 slides to bcc, relaxed in each semilocal method on a dense mesh), or from the vacuum, to the lowest site found in a cell. Any electrons go to or from the middle of that method's gap. A real contact sets another Fermi level, and each eV higher adds the charge × 1 eV, so a negative energy needn't mean that the metal dissolves. A charge is the whole cell's, and needn't be the guest's oxidation state. Its images are corrected by Kumagai and Oba's scheme. Charges from 0 to +4 were tried. A learned potential relaxed over 100 starts in a cell, in its voids and its bonds, and at each charge r²SCAN relaxed the lowest few and some others. In cell 2 r²SCAN also started from low sites found there for Fe. The guest replaces no atom, so a slow reaction with the film could end lower. A charge has values only if r²SCAN leaves no loose electron, hole or spin in the film in at least half of the cells, though the film's own bonds may take up or give a pair of electrons. A level under 0 or over the gap lies in a band. Two of the film's atoms count as bonded up to 0.33 Å over their covalent radii's sum, unless both are Si, Ge, B or P and they share two or more N, O or C neighbours. A bond is listed as broken or made only if their distance also changes by over 0.5 Å, and a metal's contacts with metals, Si or Ge aren't listed.", "stablest_charge_at_mid-gap": {"r²SCAN": "0", "r²SCAN+rVV10": "0", "PBEsol": "0", "HSE06": "0", "DD-PBE0": "0"}, "its_mean_energy_of_solution_eV": {"from_its_crystal": {"r²SCAN": 0.64, "r²SCAN+rVV10": 0.56, "PBEsol": 0.84}, "from_the_free_atom": {"r²SCAN": -2.59, "r²SCAN+rVV10": -2.9, "PBEsol": -3.71, "HSE06": -1.48, "DD-PBE0": -1.51}}, "references'_moments_μB": {"the_free_atom": 5.0, "an_atom_of_its_crystal": {"r²SCAN": 3.7, "r²SCAN+rVV10": 3.7, "PBEsol": 0.9}}, "mean_charge_levels_over_the_valence_edge_eV": {"r²SCAN": {"+2/+1": 0.34, "+1/0": 0.68}, "r²SCAN+rVV10": {"+2/+1": 0.37, "+1/0": 0.67}, "PBEsol": {"+2/+1": -0.49, "+1/0": 0.62}, "HSE06": {"+2/0": 1.28}, "DD-PBE0": {"+2/0": 1.64}}, "methods_agree_on": {"the_stablest_charge": true, "the_sign_from_its_crystal": true, "the_sign_from_the_free_atom": true}, "by_charge": {"0": {"mean_from_its_crystal_eV": {"r²SCAN": 0.64, "r²SCAN+rVV10": 0.56, "PBEsol": 0.84}, "mean_from_the_free_atom_eV": {"r²SCAN": -2.59, "r²SCAN+rVV10": -2.9, "PBEsol": -3.71, "HSE06": -1.48, "DD-PBE0": -1.51}, "r²SCAN_lowest_sites": {"cell 1": {"from_its_crystal_eV": 0.77, "film's_bonds_changed": {"broken": {"Si–N": 2}, "made": {"Si–N": 1}}, "neighbours_Å": "H 2.01, N 2.06, H 2.17, Si 2.43, N 2.46", "cell's_moment_μB": 5.0, "guest's_Hirshfeld_moment_μB": 4.46, "highest_filled_level": {"over_the_film's_valence_edge_eV": 0.53, "share_on_the_guest": 0.19}, "lowest_empty_level": {"over_the_film's_valence_edge_eV": 2.11, "share_on_the_guest": 0.62}, "atoms_within_3.6_Å_of_the_guest_xyz": "H 1.77 -0.37 -0.88; N -0.71 -0.93 -1.69; H 0.86 1.72 1.02; Si -1.96 -0.24 1.42; N 0.51 -2.41 0.05; Si 1.98 -1.85 -0.70; Si -0.93 -2.51 -1.04; H 2.35 1.49 -1.29; Si -3.24 0.63 -0.26; Si -0.71 -0.38 -3.28"}, "cell 2": {"from_its_crystal_eV": 0.5, "film's_bonds_changed": {"broken": {"Si–Si": 1, "Si–N": 1, "Si–H": 1}, "made": {"Si–H": 1, "Si–Si": 1}}, "neighbours_Å": "H 1.65, H 1.68, N 2.11, Si 2.31, Si 2.36, Si 2.48", "cell's_moment_μB": 1.0, "guest's_Hirshfeld_moment_μB": 0.58, "highest_filled_level": {"over_the_film's_valence_edge_eV": 0.42, "share_on_the_guest": 0.29}, "lowest_empty_level": {"over_the_film's_valence_edge_eV": 1.61, "share_on_the_guest": 0.33}, "atoms_within_3.6_Å_of_the_guest_xyz": "H -0.81 0.25 -1.41; H -0.72 1.50 0.22; N 1.59 0.98 -0.99; Si -1.80 -0.89 -0.79; Si -0.18 1.32 1.74; Si -0.67 -1.51 1.62; Si 1.79 -1.28 0.84; Si 0.50 -2.06 -1.28; Si 2.25 1.20 0.54; Si 1.49 0.44 -2.61; N 1.33 2.16 1.74; N 0.80 -2.42 1.72; N -1.29 -2.43 -1.40; N 0.97 -1.25 -2.75; H -1.66 -2.52 1.17"}}}, "+1": {"mean_from_its_crystal_eV": {"r²SCAN": 1.26, "r²SCAN+rVV10": 1.18, "PBEsol": 1.32}, "mean_from_the_free_atom_eV": {"r²SCAN": -1.96, "r²SCAN+rVV10": -2.28, "PBEsol": -3.23, "HSE06": -0.85, "DD-PBE0": -0.88}, "r²SCAN_lowest_sites": {"cell 1": {"from_its_crystal_eV": 1.6, "charge_correction_in_that_eV": 0.26, "film's_bonds_changed": {"broken": {"Si–N": 2}, "made": {"Si–N": 1}}, "neighbours_Å": "N 2.02, H 2.02, H 2.04, N 2.42, Si 2.53", "cell's_moment_μB": 4.0, "guest's_Hirshfeld_moment_μB": 4.22, "lowest_empty_level": {"over_the_film's_valence_edge_eV": 0.36, "share_on_the_guest": 0.18}, "atoms_within_3.6_Å_of_the_guest_xyz": "N -0.74 -0.95 -1.62; H 0.80 1.54 1.03; H 1.78 -0.42 -0.90; N 0.50 -2.37 0.14; Si -2.05 -0.35 1.43; Si 1.99 -1.89 -0.67; Si -0.93 -2.55 -0.98; H 2.37 1.40 -1.30; Si -3.24 0.62 -0.31; Si -0.72 -0.45 -3.23; Si 1.16 2.95 1.70"}, "cell 2": {"from_its_crystal_eV": 0.93, "charge_correction_in_that_eV": 0.24, "film's_bonds_changed": {"broken": {"Si–Si": 1, "Si–N": 1, "Si–H": 1}, "made": {"Si–H": 1}}, "neighbours_Å": "H 1.64, H 1.65, N 2.09, Si 2.24, Si 2.35, Si 2.53", "cell's_moment_μB": 0, "lowest_empty_level": {"over_the_film's_valence_edge_eV": 1.37, "share_on_the_guest": 0.25}, "atoms_within_3.6_Å_of_the_guest_xyz": "H -0.84 0.23 -1.39; H -0.79 1.44 0.17; N 1.47 1.00 -1.10; Si -0.28 1.35 1.71; Si -1.88 -0.87 -0.77; Si 1.53 -1.47 0.72; Si -0.85 -1.52 1.59; Si 0.37 -2.09 -1.37; Si 2.03 1.51 0.36; Si 1.36 0.43 -2.71; N 0.54 -2.55 1.61; N 1.13 2.36 1.61; N -1.41 -2.40 -1.40; N 0.84 -1.25 -2.81; H -1.95 -2.37 1.06"}}}, "+2": {"mean_from_its_crystal_eV": {"r²SCAN": 2.23, "r²SCAN+rVV10": 2.1, "PBEsol": 2.92}, "mean_from_the_free_atom_eV": {"r²SCAN": -1.0, "r²SCAN+rVV10": -1.35, "PBEsol": -1.63, "HSE06": -0.76, "DD-PBE0": -0.77}, "r²SCAN_lowest_sites": {"cell 1": {"from_its_crystal_eV": 2.09, "charge_correction_in_that_eV": 0.99, "film's_bonds_changed": "none", "neighbours_Å": "H 1.91, N 2.19, N 2.25, N 2.33, N 2.53", "cell's_moment_μB": 5.0, "guest's_Hirshfeld_moment_μB": 4.5, "lowest_empty_level": {"over_the_film's_valence_edge_eV": 0.82, "share_on_the_guest": 0.72}, "atoms_within_3.6_Å_of_the_guest_xyz": "H 1.02 -1.18 -1.10; N -2.14 0.12 -0.45; N -0.45 -0.38 2.18; N 0.91 2.11 0.35; H 1.17 0.93 -1.88; N 2.07 -0.17 1.44; Si 1.05 -1.23 2.38; Si -2.17 1.85 -0.81; Si -0.73 2.83 0.64; Si 1.58 2.27 -1.31; Si 2.04 1.58 1.64; Si 0.88 -2.69 -1.34; H 2.93 -0.58 1.07; N 1.05 -2.72 1.52; Si -0.38 1.21 3.09; N -0.61 -3.21 -0.71; Si -2.77 -0.85 -1.75; Si -1.82 -1.44 2.58; N -1.34 2.33 2.22; N -1.38 2.35 -2.23; Si -3.49 0.20 0.76"}, "cell 2": {"from_its_crystal_eV": 2.37, "charge_correction_in_that_eV": 0.97, "film's_bonds_changed": "none", "neighbours_Å": "N 2.06, N 2.08, N 2.12", "cell's_moment_μB": 5.0, "guest's_Hirshfeld_moment_μB": 4.49, "lowest_empty_level": {"over_the_film's_valence_edge_eV": 0.75, "share_on_the_guest": 0.75}, "atoms_within_3.6_Å_of_the_guest_xyz": "N -0.72 -0.63 -1.83; N 1.58 1.36 -0.07; N -1.50 1.15 0.97; H 2.39 0.73 0.01; Si -2.30 -0.40 1.52; N -0.38 -2.86 -0.30; Si -0.03 -2.24 -1.88; N 1.40 0.76 -2.66; Si 1.57 2.40 1.36; Si -2.04 -2.42 0.16; Si -0.72 2.27 2.12; Si 1.76 2.10 -1.67; Si -0.13 0.36 -3.20; Si -2.61 1.93 -0.33; Si -2.47 -0.72 -2.04; N 1.66 -2.09 -2.05; N -3.23 0.45 -1.06"}}}}, "charges_with_no_value": {"+3": "In r²SCAN a hole lies in the film, or in a new bond between its anions, in most or all of the cells.", "+4": "In r²SCAN a hole lies in the film, or in a new bond between its anions, in most or all of the cells."}, "doubts": ["Some of these results are doubtful; see the notes after them."], "notes_on_the_results": {"doubts": ["No lower charge than the stablest was tried.", "At charge 0, the cells' sites rank quite differently in PBEsol, HSE06 and DD-PBE0 than in r²SCAN, so the mean there is probably too high, and its levels unsure.", "At charge +1, the cells' sites rank quite differently in PBEsol, HSE06 and DD-PBE0 than in r²SCAN, so the mean there is probably too high, and its levels unsure."]}, "run_times": ["the guest's starting places, by geometry alone, 2 runs: 13 to 16 s each on 4 vCPUs (AMD EPYC 9755).", "relaxations with a learned potential, and not DFT, 20 runs (125 atoms): 4 to 23 s each on one shared H100.", "relaxations at each charge, in r²SCAN at the searches' cutoff, in our DFT code, 2 runs (125 atoms): 299 to 360 s each on one H100.", "relaxations at each charge, in r²SCAN at the searches' cutoff, in our DFT code, 5 runs (125 atoms): 213 to 1,468 s each on 4 vCPUs (AMD EPYC 9755).", "single points in r²SCAN, then r²SCAN+rVV10, then PBEsol, with the search for lower states, in our DFT code, 8 runs (124 to 125 atoms): 68 to 313 s each on 8 vCPUs (AMD EPYC, AMD EPYC 9755, Intel Xeon).", "single points in HSE06, then DD-PBE0, with the search for lower states, in our DFT code, 2 runs (124 atoms): 13 to 14 s each on one H200.", "relaxations of the film with the guest taken out, in r²SCAN at the searches' cutoff, in our DFT code, 3 runs (124 atoms): 163 to 270 s each on 4 vCPUs (AMD EPYC 9755).", "single points in r²SCAN, with the search for lower states, in our DFT code, 3 runs (124 atoms): 91 to 135 s each on 8 vCPUs (AMD EPYC 9755).", "single points in HSE06, then DD-PBE0, with the search for lower states, in our DFT code, 6 runs (125 atoms): 26 to 62 s each on one H100.", "the free atom in r²SCAN, in our DFT code (1 atoms): 28 s on 8 vCPUs (AMD EPYC).", "the free atom in r²SCAN+rVV10, in our DFT code (1 atoms): 37 s on 8 vCPUs (AMD EPYC).", "the free atom in PBEsol, in our DFT code (1 atoms): 21 s on 8 vCPUs (AMD EPYC).", "the free atom in HSE06, in our DFT code (1 atoms): 31 s on 8 vCPUs (AMD EPYC).", "the free atom in DD-PBE0, in our DFT code (1 atoms): 47 s on 8 vCPUs (AMD EPYC).", "the guest's own crystal, relaxed in r²SCAN, in our DFT code (2 atoms): 22 s on 8 vCPUs (AMD EPYC).", "the guest's own crystal, relaxed in r²SCAN+rVV10, in our DFT code (2 atoms): 30 s on 8 vCPUs (AMD EPYC).", "the guest's own crystal, relaxed in PBEsol, in our DFT code (2 atoms): 14 s on 8 vCPUs (AMD EPYC)."]}